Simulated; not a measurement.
{"formula": "Ti2NbMo", "space_group": "Cmcm", "property": "relaxed structure and formation energy", "method": {"name": "r²SCAN", "program": "dft", "known_error": "On alloys and other crystals with few anions or none in our tests, it missed measured formation enthalpies by 0.05 eV per atom and volumes by 1.5% on average. Its competing phases and elements may have used any of our builds. Put on one zero, their energies agreed within 0.13 meV per atom in nine of ten, but about one magnetic run in fifty ended in another state."}, "notes": ["A learned potential took the relaxation's first steps, and DFT finished it. No distortion of lower symmetry was looked for, except any that an order of spins or orbitals brings, so the crystal may be unstable against one.", "The hull is built from a list of measured and predicted phases of these elements, in the same method. Most of those were relaxed by a learned potential and then loosely by DFT, which in a few left the potential's cell as it was.", "In our tests the cohesive energies of 22 transition metals missed by 0.4 eV per atom on average, and a compound carries its elements' errors in proportion.", "The states at the Fermi level are averaged over about 0.1 eV.", "The formation energy is relative to ω-Ti (lower in r²SCAN than its usual form), bcc Nb and bcc Mo.", "Our list of phases has no other structure of this formula, so none was compared."], "values": {"formation_energy_eV_per_atom": -0.029, "energy_above_hull_meV_per_atom": 41, "cohesive_energy_eV_per_atom": 5.39, "band_gap_eV": 0.0, "states_at_fermi_level_per_eV_per_atom": 1.15, "unenhanced_sommerfeld_coefficient_mJ_per_K2_per_mol_of_atoms": 2.71, "density_g_per_cm3": 7.06, "volume_Å3_per_atom": 16.74, "magnetic_order": "none", "dimensions_of_bonding": 3, "is_polar": false, "nearest_neighbours_Å": {"Ti–Mo": 2.63, "Nb–Mo": 2.84}, "neighbours": {"Ti": "4 Mo (2 at 2.63, 1 at 3.15 and 1 at 3.35 Å), 6 Ti (2 at 2.82, 2 at 2.86 and 2 at 3.18 Å) and 4 Nb (2 at 2.87, 1 at 3.12 and 1 at 3.37 Å)", "Nb": "2 Mo at 2.84 Å, 4 Nb (2 at 2.87 and 2 at 3.18 Å) and 8 Ti (4 at 2.87, 2 at 3.12 and 2 at 3.37 Å)", "Mo": "8 Ti (4 at 2.63, 2 at 3.15 and 2 at 3.35 Å), 4 Mo (2 at 2.80 and 2 at 3.18 Å) and 2 Nb at 2.84 Å"}, "lowest_mixture_of_other_formulas": [{"formula": "Nb3Mo2", "space_group": "I4/mmm", "share_of_atoms": 0.417, "formation_energy_eV_per_atom": -0.117, "structure_is_from": "Alexandria"}, {"formula": "Ti", "share_of_atoms": 0.333}, {"formula": "Ti2Mo", "space_group": "C2/m", "share_of_atoms": 0.25, "formation_energy_eV_per_atom": -0.087, "structure_is_by_analogy": true}], "energy_above_that_mixture_meV_per_atom": 41}, "structure": {"cell": {"a": 8.969, "b": 9.398, "c": 3.177}, "sites": [["Ti", "8g", 0.2338, 0.1268, 0.25], ["Nb", "4c", 0, 0.373, 0.25], ["Mo", "4c", 0, 0.8772, 0.25]], "relaxed_in": "r²SCAN", "before_relaxation": {"source": "a calculated one from the Alexandria database", "space_group": "Cmcm", "cell": {"a": 8.949, "b": 9.425, "c": 3.193}, "sites": [["Ti", "8g", 0.2355, 0.1261, 0.25], ["Nb", "4c", 0, 0.3735, 0.25], ["Mo", "4c", 0, 0.877, 0.25]]}}, "notes_on_the_results": {"notes": ["No lower state came from starting with parallel or opposed spins."]}, "run_times": {"relaxation_and_ground_state": ["The learned potential PET-MAD, first guess at the structure, which DFT may not use (8 atoms): 14 s on 4 vCPUs (AMD EPYC).", "r²SCAN single point, 16 runs (8 atoms): from 11 s (224 k-points, light settings) to 56 s (224 k-points, spin-polarised, light settings) on 4 vCPUs (Intel Xeon), summing to 6.7 min.", "r²SCAN single point, 2 runs (16 atoms, spin-polarised, light settings): 17 s (112 k-points) and 18 s (128 k-points) on 16 vCPUs.", "r²SCAN relaxation, 2 runs (8 atoms): 9 s (288 k-points, 7 steps) and 13 s (648 k-points, 5 steps) on 16 vCPUs.", "r²SCAN single point with band energies (8 atoms, 324 k-points, bands at 264 k-points): 9 s on 16 vCPUs (AMD EPYC).", "Together these used 45 vCPU-minutes."]}}